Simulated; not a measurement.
{"formula": "Ca4AsNTe", "space_group": "Cmcm", "property": "core-level shift in X-ray photoemission", "of": {"line": "Ca 2p", "reference": "calcium, in space group 225"}, "method": {"name": "r²SCAN without spin–orbit coupling, with a core electron taken out of one atom in a supercell of 56 atoms, and the valence electrons relaxed (ΔSCF). Our own script subtracts the reference crystal's result", "program": "VASP 6.6.1, with our DFT code and pydefect 0.10.1 for a charged supercell's images", "known_error": "In our tests on 31 lines of mostly covalent crystals with a gap and no oxygen or halogen, it missed the measured shifts by 0.3 eV on average, usually too high, and by about 0.9 in diamond, AlN and ZnS, while in ionic oxides most shifts were about 1 eV too high."}, "notes": ["The hole leaves the supercell charged. The screening part includes a correction of +0.23 eV for its periodic images, with the electrons' permittivity of 6.7 to 7.2 that our DFT code gives in r²SCAN.", "Counted from the valence band's top, as the known error's measurements of such crystals are too, a shift tells as much of that top as of the atom's charge. Counted from the Fermi level, as most spectra are, the line would lie higher by up to that top's real distance from the conduction band. The top is r²SCAN's, whose error differs between kinds of state, so a small shift between two crystals with unlike tops may be the functional's.", "If the valence band's top is mainly of the p states of Te, spin–orbit coupling would raise it, and the shift with it, by tenths of an eV.", "The sites of Ca are numbered as the structure lists them, and a value without a site is the mean over its atoms.", "A positive shift is a higher binding energy than the reference's. The initial-state part is from the level's depth in the ground state, and the screening part is positive where the hole is screened less well than in the reference. Satellites, vibrations and surfaces are left out.", "The level's depth is from the crystal's own cell, and the screening part from two runs of the supercell with the same settings, with the hole and without. There the hole's atom is a species of its own, and the others may have softer PAW files.", "The reference was calculated at its measured structure.", "The remaining notes are on the crystal's structure and ground state.", "Without spin–orbit coupling, a narrow gap in r²SCAN+rVV10 of a compound of Sb, Te, Hg or Tl can be too wide as well as too narrow."], "structure": {"cell": {"a": 6.635, "b": 15.467, "c": 6.642}, "sites": [["Ca", "4c", 0, 0.0831, 0.25], ["Ca", "4c", 0, 0.4031, 0.25], ["Ca", "8d", 0.25, 0.25, 0], ["As", "4c", 0, 0.8872, 0.25], ["N", "4c", 0, 0.2505, 0.25], ["Te", "4c", 0, 0.6042, 0.25]], "relaxed_in": "r²SCAN+rVV10", "starting_structure": "a calculated one from the Alexandria database"}, "values": {"binding_energy_from_the_valence_band_top_eV": 345.48, "binding_energy_shift_eV": -0.72, "initial_state_part_eV": -1.96, "screening_part_eV": 1.23, "binding_energy_from_the_valence_band_top_by_site_eV": {"Ca1": 346.2, "Ca2": 345.99, "Ca3": 344.86}, "binding_energy_shift_by_site_eV": {"Ca1": 0.0, "Ca2": -0.21, "Ca3": -1.34}, "initial_state_part_by_site_eV": {"Ca1": -1.15, "Ca2": -1.36, "Ca3": -2.66}, "screening_part_by_site_eV": {"Ca1": 1.15, "Ca2": 1.16, "Ca3": 1.32}, "counted_from": "the valence band's top", "reference_counted_from": "the Fermi level"}, "ground_state": {"method": "r²SCAN+rVV10", "program": "our DFT code", "energy_above_hull_meV_per_atom": 8, "magnetic_order": "none"}, "run_times": {"this_property": ["Our DFT code, r²SCAN DFPT permittivity and Born charges with their ground state (14 atoms, 120 k-points, further k-points of its own for the field's response): 86 s on 16 vCPUs (AMD EPYC).", "pydefect, image-charge correction: 2 s on 4 vCPUs (AMD EPYC).", "Its runs, timed or not, include those on its reference."]}}